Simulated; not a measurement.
{"formula": "Ba2AgRuO6", "space_group": "Pmmn", "property": "Bader charges", "method": {"name": "r²SCAN, with Bader's analysis of the density", "program": "our DFT code", "known_error": "In our tests on over 100 crystals, our DFT code's and VASP's mean charges of an element differed by 0.01 e in the median, and by about 0.3 e at most, in perchlorates, where our DFT code's match a calculation with all the electrons."}, "notes": ["A Bader charge is not an oxidation state: in a salt it's usually smaller, and in an alloy it also counts how the atoms share the space.", "Our own script averages the atoms' charges, and gives any maximum of the density on a bond between two like atoms of a non-metal or metalloid to those atoms.", "Electrons between the atoms, as in an electride, count as an atom's unless the density has a maximum there.", "The remaining notes are on the crystal's structure and ground state.", "Without a U, r²SCAN can turn an insulating oxide or halide with moments into a metal.", "r²SCAN can give a metal moments that are too large, or that the real one lacks, and can choose the wrong order."], "caution": "The crystal's structure or ground state is in some doubt; see the notes after the results.", "values": {"mean_charges_e": {"Ag": 0.98, "Ba": 1.62, "Ru": 2.21, "O": -1.07}, "mean_basin_volumes_Å3": {"Ag": 14.1, "Ba": 22.4, "Ru": 9.1, "O": 12.5}}, "structure": {"origin_choice": 2, "cell": {"a": 5.873, "b": 8.324, "c": 5.837}, "sites": [["Ag", "2a", 0.25, 0.25, 0.2416], ["Ba", "4e", 0.25, 0.5009, 0.7447], ["Ru", "2b", 0.25, 0.75, 0.2472], ["O", "4e", 0.25, 0.5228, 0.2779], ["O", "4f", 0.5043, 0.25, 0.5416], ["O", "4f", 0.5366, 0.25, 0.0041]], "relaxed_in": "r²SCAN", "starting_structure": "a calculated one from the Alexandria database"}, "ground_state": {"method": "r²SCAN", "program": "our DFT code", "energy_above_hull_meV_per_atom": 50, "magnetic_order": "antiferromagnetic"}, "notes_on_the_results": {"notes": ["The remaining notes are on the crystal's structure and ground state.", "The crystal's relaxation began in space group Fm-3m with 10 atoms in the primitive cell, and didn't keep that symmetry.", "Against the structure on which the magnetic orders were first compared, the lowest one's relaxation shifts atoms by up to 0.17 Å.", "The ground state leaves out spin–orbit coupling, which is strong on Ru, and can change or remove the moments, and with them the order and any gap."]}, "run_times": {"this_property": ["Our DFT code, r²SCAN single point with Bader charges (40 atoms, 216 k-points, spin-polarised): 2.0 min on 16 vCPUs (AMD EPYC)."]}}